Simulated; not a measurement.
{"formula": "Y6IrO12", "space_group": "R-3", "property": "phonon spectrum", "method": {"name": "harmonic phonons by finite displacements in r²SCAN", "program": "The DFT code for the forces and phonopy 4.13 for the interpolation, with our own scripts for the force constants and sums", "known_error": "In our tests of r²SCAN on magnetic insulators, mostly with a U, the highest optical frequency at Γ, without any longitudinal shift, was typically 1% from the measured one and at worst 35% (17 crystals), and the entropy, which lacks the spins' part, up to 22% too low (4)."}, "notes": ["The force constants are from frozen waves at 8 distinct wavevectors, on a superlattice that is at least 12 Å across.", "Its magnetic state has less symmetry than its space group, as has any distortion that comes with it, which can split modes, and where it makes two kinds of one named point, the softer is listed.", "The LO–TO splitting is from Born charges and ε∞ found by perturbation theory with PBEsol+U, on the crystal as relaxed in PBEsol+U, with a U of 2.5 eV on Ir, so the longitudinal modes and the highest frequency are less sure than the rest.", "The sums over the modes are given whether or not the crystal survives to each temperature, and leave out anharmonicity, thermal expansion and the spins' part.", "An instability between the calculated wavevectors could be missed, as could a weak one to a uniform strain.", "The Debye temperature is that of a Debye spectrum with the same mean frequency, and can lie far from the usual one, which rests on the sound waves.", "The dispersion's lines are in the reciprocal axes of the conventional cell, and run from Γ up to the wave that doubles the primitive cell. A point with * is interpolated, which is least sure for the lowest branches, and can make a real mode imaginary. At ζ = 0 the longitudinal modes have their shift for that direction. The moments make some equivalent directions unlike. Each line is only one of those, and its indices don't say which.", "Wavevectors q are in the reciprocal axes of the conventional cell. After ≡ comes the shortest equivalent one.", "The values leave out spin–orbit coupling.", "The remaining notes are on the crystal's structure and ground state.", "With spin–orbit coupling a gap in r²SCAN is usually too narrow, so it needn't be nearer the real one than the gap without.", "The magnetic orders were compared without spin–orbit coupling, which is strong on Ir, and can change which is lowest.", "r²SCAN can choose the wrong magnetic order, or give one to a crystal that really has none."], "caution": "The crystal's structure or ground state is in some doubt; see the notes after the results.", "values": {"has_imaginary_modes": false, "highest_frequency_cm-1": 713, "optical_frequencies_at_gamma_cm-1": [115, 115, 127, 133, 133, 147, 157, 157, 162, 164, 164, 171, 202, 210, 210, 223, 224, 248, 257, 273, 273, 284, 284, 291, 338, 338, 345, 345, 346, 346, 376, 376, 384, 385, 385, 386, 408, 413, 413, 427, 427, 461, 497, 536, 545, 545, 561, 561, 579, 581, 581, 638, 638, 712], "frequencies_at_zone_boundary_cm-1": {"q = (0, 1/2, 1)": [75, 92, 106, 110, 114, 125, 128, 135, 137, 144, 158, 159, 167, 168, 178, 189, 198, 208, 219, 227, 234, 250, 263, 275, 283, 303, 317, 326, 329, 333, 336, 341, 347, 372, 373, 385, 387, 399, 402, 407, 420, 442, 448, 458, 476, 513, 530, 533, 540, 558, 578, 607, 622, 623, 630, 683, 706], "q = (1/2, 0, 1/2)": [79, 89, 91, 91, 108, 121, 125, 131, 145, 149, 154, 156, 159, 179, 182, 182, 209, 213, 218, 233, 241, 255, 270, 278, 279, 290, 318, 326, 332, 333, 333, 349, 356, 368, 376, 379, 379, 402, 405, 410, 427, 435, 445, 460, 497, 503, 522, 536, 548, 559, 576, 591, 604, 623, 635, 675, 708], "q = (0, 0, 3/2) ≡ (0, 1, 1/2)": [100, 100, 106, 125, 125, 126, 130, 132, 132, 152, 152, 158, 158, 164, 174, 174, 198, 201, 201, 216, 243, 265, 269, 269, 282, 283, 321, 321, 324, 338, 342, 342, 344, 370, 371, 383, 389, 396, 396, 425, 425, 435, 448, 448, 485, 525, 525, 529, 529, 556, 566, 610, 636, 636, 663, 663, 703]}, "dispersion_cm-1": {"(ζ, 0, 0)": {"ζ = 0": [0, 0, 0, 115, 115, 127, 133, 139, 147, 157, 157, 162, 164, 171, 181, 202, 210, 210, 223, 235, 248, 257, 273, 274, 284, 284, 291, 338, 338, 345, 345, 346, 361, 376, 384, 385, 385, 386, 401, 408, 413, 413, 427, 461, 497, 506, 536, 545, 561, 561, 562, 579, 581, 638, 638, 650, 712], "ζ = 3/4*": [87, 91, 105, 107, 115, 118, 125, 133, 139, 144, 153, 161, 162, 172, 185, 194, 200, 209, 214, 219, 225, 260, 262, 273, 294, 308, 316, 328, 331, 333, 334, 339, 348, 368, 373, 378, 389, 397, 405, 414, 424, 441, 445, 456, 468, 522, 523, 535, 538, 556, 578, 604, 615, 626, 647, 673, 708], "ζ = 3/2": [75, 92, 106, 110, 114, 125, 128, 135, 137, 144, 158, 159, 167, 168, 178, 189, 198, 208, 219, 227, 234, 250, 263, 275, 283, 303, 317, 326, 329, 333, 336, 341, 347, 372, 373, 385, 387, 399, 402, 407, 420, 442, 448, 458, 476, 513, 530, 533, 540, 558, 578, 607, 622, 623, 630, 683, 706]}, "(ζ, ζ, 0)": {"ζ = 0": [0, 0, 0, 115, 115, 127, 133, 139, 147, 157, 157, 162, 164, 171, 181, 202, 210, 210, 223, 235, 248, 257, 273, 274, 284, 284, 291, 338, 338, 345, 345, 346, 361, 376, 384, 385, 385, 386, 401, 408, 413, 413, 427, 461, 497, 506, 536, 545, 561, 561, 562, 579, 581, 638, 638, 650, 712], "ζ = 1/3*": [64, 77, 108, 111, 114, 126, 127, 132, 137, 147, 150, 159, 163, 171, 180, 195, 206, 209, 214, 225, 242, 254, 266, 274, 285, 299, 312, 324, 331, 332, 336, 347, 350, 367, 376, 383, 389, 398, 400, 409, 421, 431, 450, 460, 483, 511, 528, 532, 544, 556, 577, 601, 612, 625, 636, 674, 711], "ζ = 1/2": [75, 92, 106, 110, 114, 125, 128, 135, 137, 144, 158, 159, 167, 168, 178, 189, 198, 208, 219, 227, 234, 250, 263, 275, 283, 303, 317, 326, 329, 333, 336, 341, 347, 372, 373, 385, 387, 399, 402, 407, 420, 442, 448, 458, 476, 513, 530, 533, 540, 558, 578, 607, 622, 623, 630, 683, 706]}, "(0, 0, ζ)": {"ζ = 0": [0, 0, 0, 115, 115, 128, 133, 133, 147, 157, 157, 164, 164, 167, 171, 202, 210, 210, 223, 224, 248, 257, 273, 273, 284, 284, 309, 338, 338, 345, 346, 346, 376, 376, 380, 385, 385, 386, 404, 413, 413, 427, 427, 461, 466, 536, 538, 545, 545, 561, 561, 581, 581, 627, 638, 638, 712], "ζ = 3/4*": [85, 85, 100, 111, 111, 117, 122, 122, 144, 144, 149, 167, 167, 174, 182, 200, 204, 204, 220, 220, 230, 261, 264, 264, 305, 305, 322, 322, 324, 338, 340, 340, 361, 368, 368, 379, 394, 394, 417, 417, 426, 434, 448, 451, 451, 528, 528, 545, 546, 546, 568, 609, 609, 616, 659, 660, 706], "ζ = 3/2": [100, 100, 106, 125, 125, 126, 130, 132, 132, 152, 152, 158, 158, 164, 174, 174, 198, 201, 201, 216, 243, 265, 269, 269, 282, 283, 321, 321, 324, 338, 342, 342, 344, 370, 371, 383, 389, 396, 396, 425, 425, 435, 448, 448, 485, 525, 525, 529, 529, 556, 566, 610, 636, 636, 663, 663, 703]}}, "density_of_states": {"bin_width_cm-1": 40, "percent_of_modes": [0, 2, 8, 11, 8, 8, 6, 5, 11, 9, 6, 5, 2, 7, 3, 5, 3, 2]}, "mean_frequency_cm-1": 334, "mean_frequency_by_element_cm-1": {"Y": 190, "Ir": 198, "O": 417}, "debye_temperature_of_the_mean_frequency_K": 641, "widest_gap_cm-1": 20, "branch_groups": [{"branches": 56, "range_cm-1": [0, 683], "kinetic_energy_percent": {"O": 63, "Y": 32}}, {"branches": 1, "range_cm-1": [703, 713], "kinetic_energy_percent": {"O": 99}}], "zero_point_energy_meV_per_atom": 62.1, "vibrational_free_energy_meV_per_atom": {"50 K": 62, "100 K": 61, "200 K": 52, "298 K": 35, "600 K": -54, "1000 K": -227}, "vibrational_entropy_J_per_K_mol_atoms": {"50 K": 1.1, "100 K": 4.6, "200 K": 12.8, "298 K": 19.9, "600 K": 35.2, "1000 K": 47.4}, "isochoric_heat_capacity_J_per_K_mol_atoms": {"50 K": 2.7, "100 K": 8.0, "200 K": 15.8, "298 K": 19.7, "600 K": 23.4, "1000 K": 24.4}, "isochoric_specific_heat_at_298_K_J_per_g_K": 0.408, "mean_on_site_force_constant_N_per_m": {"Y": 234, "Ir": 683, "O": 185}, "rms_displacement_along_one_axis_at_298_K_Å": {"Y": 0.066, "Ir": 0.053, "O": 0.079}, "rms_displacement_along_one_axis_at_0_K_Å": {"Y": 0.035, "Ir": 0.025, "O": 0.055}, "rms_displacement_by_axis_at_298_K_Å": {"Y": {"c": 0.065, "perpendicular to c": 0.067}, "Ir": {"c": 0.052, "perpendicular to c": 0.053}, "O": {"c": 0.076, "perpendicular to c": 0.08}}}, "structure": {"cell": {"a": 9.755, "c": 9.324}, "sites": [["Y", "18f", 0.0427, 0.2547, 0.6443], ["Ir", "3a", 0, 0, 0], ["O", "18f", 0.0325, 0.2241, 0.401], ["O", "18f", 0.0414, 0.1859, 0.8892]], "relaxed_in": "r²SCAN", "starting_structure": "a calculated one from the Alexandria database"}, "ground_state": {"method": "r²SCAN", "program": "dft", "energy_above_hull_meV_per_atom": 0, "magnetic_order": "antiferromagnetic"}, "notes_on_the_results": {"notes": ["The optical frequencies at Γ are without the shift of the longitudinal modes, which takes none above the highest.", "The zone's boundary is listed only where a wave doubles the cell. The softest mode there has 77% of its kinetic energy on Y and 23% on O, and moves the atoms mostly perpendicular to c. Y moves furthest.", "The forces are those of its calculated antiferromagnetic order at 0 K.", "The remaining notes are on the crystal's structure and ground state.", "The ground state's band edges weren't searched for again with spin–orbit coupling, so its gap with that may be too wide.", "Without a U, the gap in r²SCAN of a compound with moments on an open d shell can be several times too narrow."]}, "run_times": {"this_property": ["r²SCAN single point, 271 runs (spin-polarised): from 26 s (38 atoms, 64 k-points) to 2.5 min (76 atoms, 32 k-points) on 16 vCPUs, summing to 5.4 h.", "PBEsol+U single point, 3 runs (38 atoms, spin-polarised): from 15 s (24 k-points) to 68 s (96 k-points) on 16 vCPUs, summing to 1.9 min.", "PBEsol+U relaxation (38 atoms, 40 k-points, spin-polarised, 6 steps): 53 s on 16 vCPUs (AMD EPYC).", "PBEsol+U single point with band energies, 3 runs (38 atoms, 100 k-points, spin-polarised): from 39 s (bands at 15 k-points) to 1.7 min (bands at 171 k-points) on 16 vCPUs (AMD EPYC), summing to 3.3 min.", "PBEsol+U DFPT permittivity and Born charges with their ground state (38 atoms, 60 k-points, 144-point k-mesh for the field's response in a reduced basis, spin-polarised): 13 min on 32 vCPUs (AMD EPYC).", "phonopy, phonon spectrum and thermal properties from given force constants (19 atoms): 11 s on 4 vCPUs (AMD EPYC).", "phonopy, phonon density of states from given force constants (19 atoms): 5 s on 4 vCPUs (AMD EPYC).", "phonopy, phonon dispersion from given force constants (19 atoms): 2 s on 4 vCPUs (AMD EPYC).", "Together these used 95 vCPU-hours."]}}